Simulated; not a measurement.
{"formula": "HfCu2Ga2", "space_group": "I4/mmm", "property": "electric field gradients and quadrupole couplings", "method": {"name": "r²SCAN", "program": "dft", "known_error": "In our tests on 74 crystals, 83 quadrupole couplings of various elements lay typically 10% from the measured ones, and within 25% four times in five, though small ones can be far off."}, "notes": ["The gradients are for atoms at rest. Vzz is the tensor's principal value of largest size. A coupling is the size of eQVzz/h, for the isotope's tabulated quadrupole moment Q (Stone, IAEA, INDC(NDS)-0833, 2021).", "Spin–orbit coupling is left out, which can move the gradients at and beside Hf. In our tests it moved some heavy elements' by next to nothing, and Bi's in Bi₂Se₃ by over half."], "caution": "Some of these results are doubtful; see the notes after them.", "values": {"sites": {"Hf": {"Vzz_1e21_V_per_m2": 11.9, "asymmetry": 0.0, "isotope": "177Hf", "quadrupole_coupling_size_MHz": 970, "highest_NQR_line_MHz": 208}, "Cu": {"Vzz_1e21_V_per_m2": 0.33, "asymmetry": 0.0, "Vzz_axis": "along c", "isotope": "63Cu", "quadrupole_coupling_size_MHz": 1.74, "highest_NQR_line_MHz": 0.87}, "Ga": {"Vzz_1e21_V_per_m2": 1.84, "asymmetry": 0.0, "isotope": "69Ga", "quadrupole_coupling_size_MHz": 7.62, "highest_NQR_line_MHz": 3.81}}}, "structure": {"cell": {"a": 3.823, "c": 10.349}, "sites": [["Hf", "2a", 0, 0, 0], ["Cu", "4d", 0, 0.5, 0.25], ["Ga", "4e", 0, 0, 0.3867]], "relaxed_in": "r²SCAN", "starting_structure": "a calculated one from the Alexandria database"}, "ground_state": {"method": "r²SCAN", "program": "dft", "energy_above_hull_meV_per_atom": 82, "magnetic_order": "none"}, "notes_on_the_results": {"notes": ["At Cu, a coarser mesh of k-points changes the gradient by 5%.", "By Löwdin's projections, Cu's d orbitals hold 9.70 electrons, and dxy + dx²−y² − (dxz + dyz)/2 − dz² is +0.02, with z along the axis of Vzz. These counts move charge from anions to cations, so they compare only between sites with like neighbours, and to about 0.03 electron. A positive imbalance makes Vzz more positive, but uneven p orbitals, which aren't counted, often outweigh it.", "At Hf and Ga, a coarser mesh of k-points may change the gradient by up to a quarter, or by 0.04 × 10²¹ V/m² where it is small."]}, "run_times": {"this_property": ["r²SCAN single point with electric field gradients, 2 runs (5 atoms): 30 s (2,700 k-points) and 51 s (5,400 k-points) on 4 vCPUs (Intel Xeon).", "r²SCAN single point (5 atoms, 1,125 k-points): 12 s on 4 vCPUs (Intel Xeon).", "Together these used 6.2 vCPU-minutes."]}}